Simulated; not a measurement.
{"formula": "CaRu2Ge2", "space_group": "Fddd", "property": "relaxed structure and formation energy", "method": {"name": "r²SCAN", "program": "our DFT code", "known_error": "On alloys and other crystals with few anions or none in our tests, it missed measured formation enthalpies by 0.05 eV per atom and volumes by 1.5% on average. Its competing phases and elements may have used any of our builds. Put on one zero, their energies agreed within 0.13 meV per atom in nine of ten, but about one magnetic run in fifty ended in another state."}, "notes": ["A learned potential took the relaxation's first steps, and DFT finished it. No distortion of lower symmetry was looked for, except any that an order of spins or orbitals brings, so the crystal may be unstable against one.", "The hull is built from a list of measured and predicted phases of these elements, in the same method. Most of those were relaxed by a learned potential and then loosely by DFT, which in a few left the potential's cell as it was.", "In our tests the cohesive energies of 22 transition metals missed by 0.4 eV per atom on average, and a compound carries its elements' errors in proportion.", "The formation energy is relative to fcc Ca, hcp Ru and diamond Ge."], "caution": "Some of these results are doubtful; see the notes after them.", "structure": {"origin_choice": 2, "cell": {"a": 5.824, "b": 10.252, "c": 13.048}, "sites": [["Ca", "8a", 0.125, 0.125, 0.125], ["Ru", "16g", 0.125, 0.125, 0.5078], ["Ge", "16f", 0.125, 0.4419, 0.125]], "relaxed_in": "r²SCAN", "before_relaxation": {"source": "a guess, made by putting other elements into another crystal's structure, and relaxing or resizing it with learned potentials", "space_group": "Fddd", "origin_choice": 2, "cell": {"a": 5.778, "b": 10.274, "c": 13.018}, "sites": [["Ca", "8a", 0.125, 0.125, 0.125], ["Ru", "16g", 0.125, 0.125, 0.5093], ["Ge", "16f", 0.125, 0.4408, 0.125]]}}, "values": {"formation_energy_eV_per_atom": -0.522, "energy_above_hull_meV_per_atom": 37, "cohesive_energy_eV_per_atom": 5.01, "band_gap_eV": 0.0, "states_at_fermi_level_per_eV_per_atom": 0.2, "unenhanced_sommerfeld_coefficient_mJ_per_K2_per_mol_of_atoms": 0.48, "density_g_per_cm3": 6.61, "volume_Å3_per_atom": 19.47, "magnetic_order": "none", "dimensions_of_bonding": 3, "is_polar": false, "nearest_neighbours_Å": {"Ru–Ge": 2.37, "Ca–Ge": 3.25}, "neighbours": {"Ca": "10 Ge (2 at 3.25, 4 at 3.46 and 4 at 3.64 Å) and 8 Ru (4 at 3.29 and 4 at 3.42 Å)", "Ru": "4 Ge (2 at 2.37 and 2 at 2.42 Å), 3 Ru (2 at 2.95 and 1 at 3.06 Å) and 4 Ca (2 at 3.29 and 2 at 3.42 Å)", "Ge": "4 Ru (2 at 2.37 and 2 at 2.42 Å), 2 Ge at 3.22 Å and 5 Ca (1 at 3.25, 2 at 3.46 and 2 at 3.64 Å)"}, "lowest_mixture_of_other_formulas": [{"formula": "Ca3Ru4Ge4", "space_group": "I-43m", "share_of_atoms": 0.733, "formation_energy_eV_per_atom": -0.558, "structure_is_from": "Alexandria"}, {"formula": "Ru2Ge3", "space_group": "Pbcn", "share_of_atoms": 0.222, "formation_energy_eV_per_atom": -0.326, "structure_is_from": "the Materials Project"}, {"formula": "Ru", "share_of_atoms": 0.044}], "energy_above_that_mixture_meV_per_atom": -41}, "repeats": [{"of": "relaxation and ground state", "report": ["VASP relaxed CaRu₂Ge₂ again in r²SCAN, from our DFT code's structure but with its own starting spins, with VASP's own PAW files and energies of the elements. Our DFT code's values are in brackets.", "It has space group Fddd, with a = 5.823 Å (5.824 Å), b = 10.255 Å (10.252 Å), c = 13.054 Å (13.048 Å), and no atom shifted by more than 0.003 Å within the cell.", "Formation energy: −0.523 eV per atom (−0.522).", "Volume: 19.49 Å³ per atom (19.47).", "Gap: 0.00 eV (0.00)."], "run_times": {"this_calculation": ["The learned potential PET-OMat, finite-difference Hessian to precondition DFT's relaxation (10 atoms): 12 s on 4 vCPUs (AMD EPYC)."]}}], "notes_on_the_results": {"notes": ["The states at the Fermi level are averaged over about 0.1 eV. Its bands overlap so little that this average may be what gives it most of them, so they and the Sommerfeld coefficient are only rough.", "The crystal lies 37 meV per atom above another structure of this formula, one from the Materials Project in space group I4/mmm. That structure has a formation energy of −0.560 eV per atom and 18.1 Å³ per atom, and is listed with 5 atoms in its primitive cell. On its own mesh of k-points, that structure's gap is zero in r²SCAN. The Materials Project or the COD lists a sample in that space group.", "The relaxed crystal is itself among the listed phases, one built by analogy with a form of BaRu₂Ge₂.", "No lower state came from starting with parallel spins.", "It has no gap, as the valence and conduction bands overlap, by at least 0.10 eV."]}, "run_times": {"relaxation_and_ground_state": ["The learned potential PET-MAD, first guess at the structure, which DFT may not use (10 atoms): 13 s on 4 vCPUs (Intel Xeon).", "Our DFT code, r²SCAN single point, 5 runs (10 atoms): from 18 s (6×6×6 k-mesh, light settings) to 34 s (480 k-points) on 4 vCPUs (Intel Xeon), summing to 2.2 min.", "Our DFT code, r²SCAN relaxation (10 atoms, 240 k-points, 5 steps): 14 s on 16 vCPUs (Intel Xeon).", "Our DFT code, r²SCAN single point with band energies, 2 runs (10 atoms, 240 k-points): 11 s (bands at 240 k-points) and 20 s (bands at 637 k-points) on 16 vCPUs (AMD EPYC).", "Our DFT code, r²SCAN single point with band energies (10 atoms, 240 k-points, bands at 30 k-points): 22 s on 4 vCPUs (Intel Xeon).", "Together these used 23 vCPU-minutes."]}}